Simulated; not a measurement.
{"material": "amorphous Bi₆₁Ta₃₉ oxide", "nominal_atomic_percent": {"Bi": 21.11, "O": 65.4, "Ta": 13.49}, "how_its_cells_were_made": "The learned potential PET-MAD-S 1.6 cooled 6 melts of about 99 atoms (starting temperature 4200 to 4500 K) at 92 to 98 K/ps, with its pressure corrected to DFT's, to 45% of their starting temperature, and then to 300 K in a few ps. VASP, in r²SCAN+rVV10 without spin, then relaxed each glass's atoms and volume at 0 K. Springs kept the hot anions from pairing. So fast a quench leaves more disorder than a real glass has, and the composition may really crystallise or unmix.", "cell": "Number 5 of 6. One cell's values scatter about the glass's.", "atoms_in_the_cell": {"Bi": 21, "O": 64, "Ta": 13}, "structure": {"method": "A learned potential's quench, last relaxed in r²SCAN+rVV10 by our DFT code.", "cubic_cell_side_angstrom": 12.008, "positions_angstrom": {"Bi": [[11.23, 5.18, 9.78], [11.29, 1.17, 5.41], [0.84, 10.7, 9.29], [5.46, 9.15, 4.13], [9.48, 8.57, 8.97], [8.88, 4.46, 3.42], [4.24, 0.49, 10.62], [2.41, 2.88, 4.37], [6.86, 6.23, 9.22], [3.65, 11.34, 7.13], [8.42, 4.08, 11.29], [2.28, 7.24, 4.34], [7.82, 9.15, 0.09], [11.38, 1.46, 10.76], [1.92, 2.25, 7.84], [2.06, 10.76, 3.85], [8.68, 3.74, 7.3], [11.33, 9.57, 5.85], [2.69, 2.71, 0.6], [3.23, 8.14, 1.12], [0.33, 5.2, 1.9]], "O": [[9.76, 8.78, 4.37], [3.33, 8.92, 3.12], [3.57, 4.85, 4.34], [2.22, 0.06, 10.96], [10.15, 1.0, 0.62], [5.74, 11.23, 7.38], [7.47, 1.89, 11.97], [3.59, 6.21, 11.72], [8.3, 10.78, 8.46], [8.45, 6.52, 4.03], [9.83, 9.04, 11.39], [10.08, 3.98, 5.1], [11.94, 10.9, 11.25], [1.99, 3.75, 2.24], [10.99, 8.5, 1.73], [3.6, 1.07, 8.75], [4.85, 5.72, 9.21], [7.06, 11.41, 10.64], [0.5, 11.4, 5.41], [8.11, 8.21, 1.91], [4.53, 3.9, 11.24], [10.19, 5.93, 2.38], [0.45, 5.47, 4.11], [5.07, 4.21, 1.94], [10.29, 3.29, 10.52], [10.06, 11.47, 6.29], [3.0, 11.35, 1.48], [2.05, 6.8, 2.24], [6.72, 5.83, 11.55], [10.45, 6.57, 5.75], [11.61, 0.57, 8.54], [3.97, 10.29, 5.23], [4.81, 7.17, 4.47], [0.19, 11.5, 2.17], [8.16, 10.97, 1.02], [7.95, 6.16, 7.06], [2.12, 6.38, 9.45], [11.01, 3.28, 2.07], [7.65, 4.03, 9.29], [1.34, 9.34, 0.7], [10.7, 4.4, 7.66], [0.93, 8.99, 4.29], [1.03, 3.46, 5.92], [10.86, 10.16, 8.59], [1.55, 8.94, 7.47], [11.12, 7.19, 8.58], [6.6, 4.68, 4.25], [6.61, 8.69, 9.15], [3.05, 3.9, 8.42], [0.66, 8.65, 10.06], [9.36, 5.86, 10.36], [10.12, 0.98, 3.61], [9.3, 8.71, 6.9], [11.84, 6.83, 11.74], [1.88, 3.88, 11.05], [6.92, 8.45, 5.56], [0.89, 6.18, 6.91], [9.52, 0.44, 10.17], [0.67, 1.68, 3.67], [9.16, 1.66, 7.65], [4.63, 10.64, 9.8], [2.91, 1.25, 6.22], [5.11, 6.71, 1.88], [0.87, 1.44, 0.76]], "Ta": [[8.45, 7.44, 5.79], [8.39, 0.37, 11.75], [11.31, 1.43, 2.25], [11.6, 5.15, 5.84], [9.67, 7.75, 2.81], [3.29, 4.93, 9.95], [1.37, 11.39, 0.67], [1.0, 7.45, 8.38], [5.12, 5.35, 0.42], [9.77, 11.97, 8.11], [11.69, 8.62, 11.88], [5.12, 5.46, 3.54], [6.43, 10.5, 8.99]]}}, "density": {"method": "The volume that VASP's r²SCAN+rVV10 gave after the learned potential's quench.", "known_error": "It was 4% from the measured density (root mean square) in 45 oxide glasses and dense films.", "g_per_cm3": 7.45}, "thermal_conductivity": {"method": "Calculated by the harmonic theory of Allen and Feldman, in r²SCAN+rVV10 without spin, by our plane-wave PAW DFT code. That relaxed the cell's atoms again at its volume, to 0.003 eV/Å, and found its force constants by perturbation theory, at 500 eV and Γ. They were interpolated to 4×4×4 wavevectors, with the long-ranged forces of the Born charges. A mode's diffusivity sums its couplings to the others by the heat flux, and we gave that sum's delta function a Gaussian's standard deviation of 0.87 meV, which is four spacings of the lower half of the modes. The modes have Bose–Einstein statistics, and the structure is frozen at every temperature. Anharmonicity, the long free paths of sound waves, any electrons' heat and a film's interfaces are left out.", "known_error": "It usually reads low, and it failed its check on films. For about 55 bulk oxide glasses at room temperature, it gave a median 0.8 of the measured value, and 0.65 to 1.1 for eight in ten. About a quarter of those were measured as diffusivities, which we multiplied by our own heat capacities. For 19 oxide and nitride films the median was 0.8 too, but that range was 0.5 to 1.6, and it predicted the changes between one laboratory's films no better than assuming none. In–Zn and In–Ga–Zn oxides read 0.45 to 0.75, and no oxide of Hf or Zr could be checked. Other temperatures are nearly unchecked, and the cold values can be much lower still, as Si₃N₄'s was at 100 K.", "at_300_k_w_per_m_k": 0.468, "along_x_y_and_z_at_300_k_w_per_m_k": [0.43, 0.498, 0.475], "by_temperature_w_per_m_k": {"100 K": 0.258, "150 K": 0.337, "200 K": 0.395, "250 K": 0.437, "300 K": 0.468, "400 K": 0.506, "500 K": 0.528, "600 K": 0.541}}, "dielectric_response": {"method": "Perturbation theory in r²SCAN+rVV10 by our DFT code, on a shifted 2×2×2 mesh, with the ions' part from the harmonic modes at Γ. One soft mode can dominate that part in a cell.", "known_error": "These weren't themselves checked against measurements. In 356 oxide cells both constants were a median 2% above those of a method in VASP, whose static constant erred by about 25% against measured oxides. That one was 1.6 to 1.8 times too high for five of nine films with much La or Zr, and only 0.4 to 0.6 of the four highest measured constants, those of Nb₂O₅, SrTa₂O₆, LaLuO₃ and a bismuth borate.", "electronic_dielectric_constant": 4.34, "static_dielectric_constant": 23.4, "mean_born_charges_e": {"Bi": 3.99, "O": -2.48, "Ta": 5.75}}, "run_times": ["r²SCAN+rVV10 relaxation, perturbation theory with a field and Allen–Feldman sums in our DFT code (98 atoms): 732 s on 16 vCPUs (AMD EPYC)."]}